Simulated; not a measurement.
{"formula": "Mg3InSn4", "space_group": "P4/mmm", "property": "optical response and colour of a metal", "method": {"name": "r²SCAN", "program": "dft", "known_error": "In our tests on 21 metals, its reflectance near 633 nm missed the measured one by 4 percentage points in the median, but by 19 to 28 in copper, TiN and AuAl₂, and in an earlier test by 38 in VN."}, "notes": ["The spectrum is that of independent particles, without local fields or spin–orbit coupling. The free electrons' damping isn't calculated, but taken as 0.1 eV. The transitions between bands are smeared by 0.1 eV, and their lifetimes, which would smooth peaks and dips, are left out.", "A reflectance is a flat surface's at normal incidence, and the colour is that of its mirror reflection in daylight. They and ε are means over polarisations. The film is free-standing and has that mean ε, and the sunlight is AM1.5G. The sphere is far smaller than the wavelength, and a value for a range is a mean over photon energy. The dip is the lowest clear local minimum from 390 to 750 nm, and its place is only rough.", "The lowest plasmon is taken as the first energy at which ε₁ rises through zero with an ε₂ under 2, or under 5 if that zero is sharp. The strongest peak of energy loss can lie far higher. Over 8 eV ε₁ often grazes zero, so the plasmon can be many eV wide, and another zero could have counted. Its energy hasn't been tested against measurement.", "The remaining notes are on the crystal's structure and ground state.", "r²SCAN puts grey tin, the reference for Sn, about 0.1 eV per atom too far below white tin, the metal (against the real difference in Mehl et al., arXiv:2010.07168). So a metal's formation energy can be about 0.1 eV too high for each Sn atom, as our fit to measured intermetallics also finds, with a wide scatter. That changes its energy above the hull only where elemental Sn is a competing phase."], "values": {"unscreened_plasma_energy_of_free_electrons_eV": 8.3, "least_unscreened_plasma_energy_over_polarisations_eV": 6.67, "polarisation_of_plasmon_and_onset": "across c", "lowest_plasmon_eV": 12.6, "interband_onset_eV": null, "reflectance_percent": {"450 nm": 80, "550 nm": 82, "633 nm": 82, "650 nm": 82}, "permittivity_at_633_nm": {"ε1": -30, "ε2": 24}, "dip_in_reflectance": {"wavelength_nm": 390, "reflectance_percent": 77}, "interband_ε2": {"0.5 eV": 104, "0.75 eV": 50, "1 eV": 34, "1.25 eV": 39, "1.5 eV": 29, "2 eV": 22, "3 eV": 11, "5 eV": 1.9}, "plasmonic_quality_−ε1/ε2_at_633_nm": 1.3, "colour_CIELAB": {"L*": 92, "a*": 0, "b*": 1, "C*": 1}, "sunlight_absorbed_by_an_opaque_piece_percent": 17, "daylight_through_a_10_nm_film_percent": 15, "width_of_hyperbolic_range_eV": 0.0, "absorption_of_a_small_sphere_in_water_um2_per_um3": {"400 to 700 nm": 7.0, "700 to 1350 nm": 1.8}, "mean_interband_ε2_from_800_to_2500_nm": 46}, "structure": {"cell": {"a": 4.721, "c": 8.755}, "sites": [["Mg", "1a", 0, 0, 0], ["Mg", "1b", 0, 0, 0.5], ["Mg", "1c", 0.5, 0.5, 0], ["In", "1d", 0.5, 0.5, 0.5], ["Sn", "4i", 0, 0.5, 0.2394]], "relaxed_in": "r²SCAN", "starting_structure": "a calculated one from the Alexandria database"}, "ground_state": {"method": "r²SCAN", "program": "dft", "energy_above_hull_meV_per_atom": 127, "magnetic_order": "none"}, "notes_on_the_results": {"notes": ["The free electrons' plasma energy is 8.30 eV (9.0 across c and 6.7 along c). The plasmon is given for light polarised across c, where the crystal conducts best. With the transitions between bands, the lowest plasmon lies at 12.60 eV, where that polarisation's ε₁ rises through zero and ε₂, with the free electrons' part, is 0.12.", "For light polarised across c, the ε₂ of the transitions between bands is already over 1 at 0.3 eV, the lowest energy that is looked at, so no onset is given. A clear window, in which it stays under 1 just above the plasmon, is looked for only where the plasmon lies under 5 eV.", "At 633 nm, by axis, ε is −34 + 19i across c and −22 + 33i along c. Depending on the polarisation, it reflects 85% across c and 74% along c, a contrast of 11 points.", "The absorption of a small sphere of it in water has no strong, clear peak between 0.5 and 5 eV, but rises to 68 μm² per μm³ by 5 eV. The sphere's plasmon needs ε₁ near −3.5 and a small ε₂."]}, "run_times": {"this_property": ["r²SCAN single point with independent-particle optics (8 atoms, 294 k-points, 147-point k-mesh for the optics, 106 bands, k·p interpolation between the k-points): 96 s on 4 vCPUs (AMD EPYC)."]}}